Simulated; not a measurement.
{"formula": "Sr3In4Pb", "space_group": "Cmcm", "property": "Seebeck coefficient against doping and temperature", "of": {"carriers": "holes"}, "method": {"name": "Boltzmann equation at a constant relaxation time, on HSE06's bands with spin–orbit coupling, as our own script fitted them to its levels and r²SCAN's", "program": "The DFT code and BoltzTraP2 26.3.1", "known_error": "In our tests on five undoped semimetals at 300 K, it had the wrong sign in two, and missed the measured coefficients by 8 to 79 μV/K, while it gave another, Fe₂VAl, a false gap of about 1 eV. In later tests with the DFT code on ScAs and WSi₂, whose bands overlap by over 1 eV, it had the right signs, and missed their small coefficients by up to 7 μV/K. Our only test on a doped crystal whose bands overlap by over 0.1 eV in r²SCAN was Cu₃SbSe₄, which is really a semiconductor, and there it missed measured coefficients by up to 370 μV/K. Our checks add no k-points between the lines that a note describes, so a value can occasionally be off by several times what they show, above all where many bands cross near an edge, as in a supercell."}, "notes": ["Each mass is that of one parabolic band with as many holes and the same conductivity or Seebeck coefficient. Those are of the holes alone, and count the undoped crystal's own among them.", "The values without an axis are for grains of all orientations side by side.", "While one sign of carrier conducts, the coefficient depends on how the relaxation time changes with energy, and not on its length. The second set of values has scattering in proportion to the density of states, which in doped crystals missed measurements by more, nearly always falling short, and sometimes had the wrong sign. Among undoped semimetals it had the measured sign in CoSi, NbP, NbAs, TaAs and ScAs, but on r²SCAN's bands not in Fe₂VAl.", "Doping only moves the Fermi level in the static crystal's bands, which is crude at 10²¹ per cm³. Phonon drag and polarons are left out, and whether the crystal can be so doped or so heated isn't calculated."], "caution": "Some of these results are doubtful; see the notes after them.", "values": {"net_doping_per_cm3": [1e+18, 1e+19, 1e+20, 1e+21], "seebeck_coefficient_microvolt_per_K": {"300 K": [3, 3, 3, 11], "600 K": [2, 3, 4, 18], "900 K": [3, 3, 5, 21]}, "seebeck_coefficient_with_scattering_by_density_of_states_microvolt_per_K": {"300 K": [25, 25, 21, -13], "600 K": [33, 33, 28, -10], "900 K": [33, 33, 29, 0]}, "seebeck_coefficient_by_axis_microvolt_per_K": {"a": {"300 K": [10, 10, 9, 7], "600 K": [14, 14, 14, 12], "900 K": [15, 15, 16, 17]}, "b": {"300 K": [3, 3, 3, 2], "600 K": [2, 2, 3, 5], "900 K": [-1, -1, 1, 8]}, "c": {"300 K": [-21, -21, -19, 39], "600 K": [-31, -31, -25, 52], "900 K": [-25, -25, -18, 51]}}, "conductivity_over_relaxation_time_1e18_per_ohm_m_s": {"300 K": [67, 67, 68, 81], "600 K": [69, 69, 69, 81], "900 K": [72, 72, 72, 81]}, "conductivity_over_relaxation_time_by_axis_1e18_per_ohm_m_s": {"a": {"300 K": [110, 110, 110, 140], "600 K": [110, 110, 110, 130], "900 K": [110, 110, 120, 130]}, "b": {"300 K": [58, 58, 58, 65], "600 K": [59, 59, 59, 64], "900 K": [61, 61, 61, 64]}, "c": {"300 K": [35, 34, 33, 42], "600 K": [36, 36, 35, 44], "900 K": [40, 40, 40, 47]}}, "undoped_seebeck_coefficient_microvolt_per_K": {"300 K": 3, "600 K": 2, "900 K": 3}, "undoped_seebeck_coefficient_with_scattering_by_density_of_states_microvolt_per_K": {"300 K": 25, "600 K": 33, "900 K": 33}, "undoped_seebeck_coefficient_by_axis_microvolt_per_K": {"a": {"300 K": 10, "600 K": 14, "900 K": 15}, "b": {"300 K": 3, "600 K": 2, "900 K": -1}, "c": {"300 K": -21, "600 K": -32, "900 K": -25}}, "undoped_conductivity_over_relaxation_time_1e18_per_ohm_m_s": {"300 K": 67, "600 K": 69, "900 K": 72}, "undoped_conductivity_over_relaxation_time_by_axis_1e18_per_ohm_m_s": {"a": {"300 K": 110, "600 K": 110, "900 K": 110}, "b": {"300 K": 58, "600 K": 59, "900 K": 61}, "c": {"300 K": 35, "600 K": 36, "900 K": 40}}, "undoped_carriers_of_each_sign_per_cm3": {"300 K": 3.2e+20, "600 K": 3.7e+20, "900 K": 4.6e+20}, "fermi_level_below_the_valence_band_top_eV": {"300 K": [0.34, 0.34, 0.36, 0.56], "600 K": [0.35, 0.36, 0.37, 0.55], "900 K": [0.37, 0.37, 0.39, 0.55]}, "conductivity_mass_in_electron_masses": {"300 K": [0.21, 0.21, 0.22, 0.38], "600 K": [0.24, 0.24, 0.25, 0.39], "900 K": [0.28, 0.28, 0.29, 0.42]}, "seebeck_mass_in_electron_masses": {"300 K": [0.53, 0.53, 0.5, 0.53], "600 K": [0.51, 0.51, 0.5, 0.5], "900 K": [0.52, 0.52, 0.52, 0.51]}, "highest_power_factor_over_relaxation_time_1e10_W_per_m_K2_s": {"300 K": 1.1, "600 K": 2.5, "900 K": 3.7}, "doping_at_that_power_factor_per_cm3": {"300 K": 1e+21, "600 K": 1e+21, "900 K": 1e+21}, "seebeck_coefficient_at_that_power_factor_microvolt_per_K": {"300 K": 11, "600 K": 18, "900 K": 21}, "overlap_of_these_bands_eV": 0.71}, "structure": {"cell": {"a": 5.126, "b": 11.876, "c": 16.624}, "sites": [["Sr", "4c", 0, 0.1365, 0.25], ["Sr", "8f", 0, 0.4071, 0.1079], ["In", "8f", 0, 0.115, 0.0347], ["In", "8f", 0, 0.2941, 0.5968], ["Pb", "4c", 0, 0.8438, 0.25]], "relaxed_in": "r²SCAN", "starting_structure": "a calculated one from the Materials Project"}, "ground_state": {"method": "r²SCAN", "program": "dft", "energy_above_hull_meV_per_atom": 14, "magnetic_order": "none"}, "notes_on_the_results": {"notes": ["The bands are r²SCAN's, corrected by a fit to HSE06's own levels at 48 k-points. Near the edges the fit misses a point that is left out of it by about 14 meV, on average.", "The bands have an overlap of 0.71 eV. A narrow gap or an overlap can change much with the method, and these results with it. HSE06 was made self-consistent on a thin k-mesh, which can widen a narrow gap by about 0.05 eV.", "The sums count the calculated bands' states within 1.2 eV of the band edges, with BoltzTraP2's limit on the Fermi function's argument (fd._FD_XMAX) set to 60. For the second set, our script finds the mean squared velocity at each energy in bins of 0.005 meV, on up to eight randomly shifted k-meshes.", "BoltzTraP2 interpolated the bands from 1,878 k-points that symmetry leaves distinct, and misses further points near the edges by about 4 meV. The crystal's lattice planes lie up to 16.6 Å apart, so each k-point near a band edge was put on a line of 16 across the zone, at right angles to those planes. As a check, the sums were repeated with lines of half as many, and with a Fourier series that is smoother from one line to the next, and on a coarser mesh of the interpolated bands, each time with other random shifts. That changes the given tables of Seebeck coefficients and conductivities by 4% or less, with a coefficient's size taken as at least 86 μV/K and at most 500.", "If the real crystal has a gap, even HSE06 may leave it too narrow or closed, since the structure was relaxed without one, which can move the bonds that set it.", "The undoped crystal's own electrons and holes change the coefficient by 10 μV/K or more up to 10²⁰ per cm³ at 300 K, up to 10²¹ at 600 K and up to 10²¹ at 900 K, and the second set's often at heavier doping and lower temperature too. Those values hang on the overlap, and on giving electrons and holes the same relaxation time.", "The undoped values hang on the overlap, and the coefficient above all on the assumption that electrons and holes have the same relaxation time.", "The highest power factor is sought among the dopings of 10¹⁷ to 10²¹ per cm³ that give the coefficient the carriers' own sign, and leave the Fermi level within 0.5 eV of the overlap. At 300, 600 and 900 K it is still rising at one of those limits. At 300, 600 and 900 K its coefficient is under 100 μV/K in size, so the carriers' own conduction of heat would leave a poor thermoelectric."]}, "run_times": {"this_property": ["r²SCAN+SOC single point with band energies, 14 runs (16 atoms, 120 k-points): from 22 s (bands at 6 k-points) to 7.4 min (bands at 73 k-points) on 16 vCPUs, summing to 30 min.", "Gaussian-process model of a hybrid's correction to the bands, 4 runs: 2 to 3 s each on 4 vCPUs (Intel Xeon), summing to 11 s.", "HSE06+SOC single point with band energies, 7 runs (16 atoms, 12 k-points, bands at 6 k-points, light settings): 96 s to 3.6 min each on 32 vCPUs (Intel Xeon), summing to 19 min.", "r²SCAN+SOC single point with band energies, 17 runs (16 atoms, 120 k-points): from 1.7 min to 8.6 min (both of those: bands at 72 k-points) on 16 vCPUs (Intel Xeon), summing to 82 min.", "BoltzTraP2, band interpolation and Boltzmann transport, 4 runs (16 atoms, 18 bands): from 43 s (1,256 irreducible k-points) to 98 s (1,878 irreducible k-points) on 4 vCPUs, summing to 4.6 min.", "Together these used 40 vCPU-hours."]}}